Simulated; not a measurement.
{"formula": "Ba2InRuO6", "space_group": "P-3m1", "property": "core-level shift in X-ray photoemission", "of": {"line": "O 1s", "reference": "IrO₂, in space group 136"}, "method": {"name": "r²SCAN without spin–orbit coupling, with a core electron taken out of one atom in a supercell of 120 atoms, and the valence electrons relaxed (ΔSCF). Our own script subtracts the reference crystal's result", "program": "VASP 6.6.1, with our DFT code and pydefect 0.10.1 for a charged supercell's images", "known_error": "Our only tests on magnets were ten lines of Fe, Co, Ni, NiO, Co₃Sn₂S₂, CuBi₂O₄ and VN (to which r²SCAN gives moments), of which divalent Cu's lay 1.5 eV below the measured one, and the others from 0.7 below to 0.4 above, while in ionic oxides without moments most lines were about 1 eV too high."}, "notes": ["The spins were started in the crystal's antiferromagnetic order. The reference, IrO₂, is calculated with no moments allowed, so any shift includes what the moments themselves do.", "The hole leaves the supercell charged. The screening part includes a correction of +0.27 eV for its periodic images, with the electrons' permittivity of 5.9 to 6.3 that our DFT code gives in PBEsol+U.", "Counted from the valence band's top, as the known error's measurements of such crystals are too, a shift tells as much of that top as of the atom's charge. Counted from the Fermi level, as most spectra are, the line would lie higher by up to that top's real distance from the conduction band. The top is r²SCAN's, whose error differs between kinds of state, so a small shift between two crystals with unlike tops may be the functional's.", "The sites of O are numbered as the structure lists them, and a value without a site is the mean over its atoms.", "A positive shift is a higher binding energy than the reference's. The initial-state part is from the level's depth in the ground state, and the screening part is positive where the hole is screened less well than in the reference. Satellites, vibrations and surfaces are left out.", "The level's depth is from the crystal's own cell, and the screening part from two runs of the supercell with the same settings, with the hole and without. There the hole's atom is a species of its own, and the others may have softer PAW files.", "The reference was calculated at its measured structure.", "The remaining notes are on the crystal's structure and ground state.", "A real form can lie above another if it is made at high pressure or temperature. DFT can also misrank two forms, as r²SCAN puts rutile above anatase, and hcp Co above bcc.", "r²SCAN can choose the wrong magnetic order, or give one to a crystal that really has none."], "caution": "The crystal's structure or ground state is in some doubt; see the notes after the results.", "structure": {"cell": {"a": 5.862, "c": 14.509}, "sites": [["Ba", "2c", 0, 0, 0.2473], ["Ba", "2d", "1/3", "2/3", 0.0946], ["Ba", "2d", "1/3", "2/3", 0.4019], ["In", "1a", 0, 0, 0], ["In", "2d", "1/3", "2/3", 0.6514], ["Ru", "1b", 0, 0, 0.5], ["Ru", "2d", "1/3", "2/3", 0.8431], ["O", "6i", 0.1561, 0.8439, 0.5778], ["O", "6i", 0.1728, 0.8272, 0.9155], ["O", "6i", 0.513, 0.487, 0.2427]], "relaxed_in": "r²SCAN", "starting_structure": "a measured one from the Crystallography Open Database"}, "values": {"binding_energy_from_the_valence_band_top_eV": 528.26, "binding_energy_shift_eV": -1.74, "initial_state_part_eV": -2.59, "screening_part_eV": 0.85, "binding_energy_from_the_valence_band_top_by_site_eV": {"O1": 528.42, "O2": 528.29, "O3": 528.07}, "binding_energy_shift_by_site_eV": {"O1": -1.58, "O2": -1.71, "O3": -1.93}, "initial_state_part_by_site_eV": {"O1": -2.47, "O2": -2.52, "O3": -2.77}, "screening_part_by_site_eV": {"O1": 0.89, "O2": 0.81, "O3": 0.84}, "counted_from": "the valence band's top", "reference_counted_from": "the Fermi level"}, "ground_state": {"method": "r²SCAN", "program": "our DFT code", "energy_above_hull_meV_per_atom": 29, "magnetic_order": "antiferromagnetic"}, "notes_on_the_results": {"notes": ["The remaining notes are on the crystal's structure and ground state.", "The crystal lies 29 meV per atom above another structure of this formula, one from Alexandria in space group Fm-3m.", "Without a U, the gap in r²SCAN of a compound with moments on an open d shell can be several times too narrow.", "The ground state leaves out spin–orbit coupling, which is strong on Ru, and can change or remove the moments, and with them the order and any gap."]}, "run_times": {"this_property": ["Our DFT code, PBEsol+U DFPT permittivity and Born charges with their ground state (60 atoms, 24 k-points, 64-point k-mesh for the field's response in a reduced basis, spin-polarised): 51 min on 32 vCPUs (Intel Xeon).", "pydefect, image-charge correction: 2 s on 4 vCPUs (AMD EPYC).", "Its runs, timed or not, include those on its reference."]}}